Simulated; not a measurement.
{"formula": "TiWCu", "space_group": "P4/nmm", "property": "relaxed structure and formation energy", "method": {"name": "r²SCAN", "program": "dft", "known_error": "On alloys and other crystals with few anions or none in our tests, it missed measured formation enthalpies by 0.05 eV per atom and volumes by 1.5% on average. Its competing phases and elements may have used any of our builds. Put on one zero, their energies agreed within 0.13 meV per atom in nine of ten, but about one magnetic run in fifty ended in another state."}, "notes": ["A learned potential took the relaxation's first steps, and DFT finished it. No distortion of lower symmetry was looked for, except any that an order of spins or orbitals brings, so the crystal may be unstable against one.", "The values with spin–orbit coupling rest on a further run, with no atom moved. All the others leave it out.", "The hull is built from a list of measured and predicted phases of these elements, in the same method. Most of those were relaxed by a learned potential and then loosely by DFT, which in a few left the potential's cell as it was.", "In our tests the cohesive energies of 22 transition metals missed by 0.4 eV per atom on average, and a compound carries its elements' errors in proportion.", "The states at the Fermi level are averaged over about 0.1 eV.", "The formation energy is relative to ω-Ti (lower in r²SCAN than its usual form), bcc W and fcc Cu.", "Our list of phases has no other structure of this formula, so none was compared."], "structure": {"origin_choice": 2, "cell": {"a": 3.145, "c": 8.843}, "sites": [["Ti", "2c", 0.25, 0.25, 0.231], ["W", "2c", 0.25, 0.25, 0.5866], ["Cu", "2c", 0.25, 0.25, 0.9282]], "relaxed_in": "r²SCAN", "before_relaxation": {"source": "a calculated one from the Alexandria database", "space_group": "P4/nmm", "origin_choice": 2, "cell": {"a": 3.17, "c": 8.891}, "sites": [["Ti", "2c", 0.25, 0.25, 0.2326], ["W", "2c", 0.25, 0.25, 0.5873], ["Cu", "2c", 0.25, 0.25, 0.9274]]}}, "values": {"formation_energy_eV_per_atom": -0.125, "energy_above_hull_meV_per_atom": 0, "cohesive_energy_eV_per_atom": 5.64, "band_gap_eV": 0.0, "states_at_fermi_level_per_eV_per_atom": 0.51, "unenhanced_sommerfeld_coefficient_mJ_per_K2_per_mol_of_atoms": 1.19, "density_g_per_cm3": 11.21, "volume_Å3_per_atom": 14.58, "magnetic_order": "none", "formation_energy_with_spin_orbit_eV_per_atom": -0.115, "band_gap_with_spin_orbit_eV": 0.0, "states_at_fermi_level_with_spin_orbit_per_eV_per_atom": 0.52, "dimensions_of_bonding": 3, "is_polar": false, "nearest_neighbours_Å": {"Cu–Cu": 2.56, "Ti–Cu": 2.63, "W–W": 2.7}, "neighbours": {"Ti": "5 Cu (4 at 2.63 and 1 at 2.68 Å), 5 W (4 at 2.75 and 1 at 3.14 Å) and 4 Ti at 3.14 Å", "W": "8 W (4 at 2.70 and 4 at 3.14 Å), 5 Ti (4 at 2.75 and 1 at 3.14 Å) and 1 Cu at 3.02 Å", "Cu": "4 Cu at 2.56 Å, 5 Ti (4 at 2.63 and 1 at 2.68 Å) and 1 W at 3.02 Å"}, "lowest_mixture_of_other_formulas": [{"formula": "Ti3Cu4", "space_group": "I4/mmm", "share_of_atoms": 0.583, "formation_energy_eV_per_atom": -0.14, "structure_is_from": "the Materials Project"}, {"formula": "TiW4", "space_group": "R-3m", "share_of_atoms": 0.417, "formation_energy_eV_per_atom": -0.085, "structure_is_from": "our own calculations"}], "energy_above_that_mixture_meV_per_atom": -8}, "notes_on_the_results": {"notes": ["The relaxed crystal is itself among the listed phases, one from Alexandria.", "No lower state came from starting with parallel or opposed spins."]}, "run_times": {"relaxation_and_ground_state": ["The learned potential PET-MAD, first guess at the structure, which DFT may not use (6 atoms): 12 s on 4 vCPUs (Intel Xeon).", "r²SCAN single point, 12 runs: from 3 s (6 atoms, 384 k-points, light settings) to 92 s (12 atoms, 196 k-points, spin-polarised, light settings) on 4 vCPUs, summing to 3.6 min.", "r²SCAN relaxation, 2 runs (6 atoms): 16 s (432 k-points, 6 steps) and 18 s (968 k-points, 3 steps) on 4 vCPUs.", "r²SCAN single point with band energies (6 atoms, 486 k-points, bands at 234 k-points): 25 s on 4 vCPUs (Intel Xeon Platinum 8375C).", "r²SCAN single point with density of states (6 atoms, 200 k-points, 1,600-point k-mesh for the density of states): 8 s on 4 vCPUs (AMD EPYC 9R45).", "r²SCAN+SOC single point with density of states (6 atoms, 200 k-points, 1,600-point k-mesh for the density of states): 17 s on 16 vCPUs (AMD EPYC).", "Together these used 24 vCPU-minutes."]}}